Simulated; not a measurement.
{"film": "amorphous In–Zn oxide (In:Zn = 2:1)", "defect": "an oxygen vacancy", "method": "Plane-wave PAW DFT in VASP 6.6.1, with the potentials In_d, Ga_d_GW, Zn, O and H, at 450 eV, in a periodic amorphous cell of about 72 metal atoms, made self-consistent at the one k-point (¼, ¼, ¼). Each run begins with a rough one in PBEsol, which in a charged cell gives a BRMIX warning, as it starts from neutral atoms. Every run is a single point at a structure that r²SCAN relaxed in our DFT code, in a cell that a learned potential had quenched. A defect's structure is a minimum from a search about one site. It needn't be the lowest there, nor its charge the stable one. The cell has one defect for about 100 O, and a uniform background cancels any charge. Its O are matched to the perfect film's by the least movement, which also names any vacant site, and a distance from the defect is from the nearest of that site and its H. The O K edge is the absorption of X-rays by one O's 1s electron, in the dipole approximation, as the mean of three polarisations. The cell is made self-consistent, without spin, with a whole 1s electron or half of one taken from that O and from the cell, in the meta-GGA r²SCAN or LAK. With that density held, the empty levels are found at four special k-points. A line's energy is its level, plus the cost in total energy of the whole hole in the same functional, plus one constant for each method, which puts crystalline ZnO's highest peak at 537.6 eV, the median of seven published spectra, which span 1.1 eV. Lines are Gaussians, 1 eV wide at half height, and there are no vibrations or excitations of a second electron. Everything is for 528 to 548 eV. The edge is where the cross-section first reaches 0.25 Mb, the mean energy is weighted by it, and a peak is a maximum that stands out by 3% of the highest. An initial-state shift is the depth of r²SCAN's 1s level with no hole, less the mean in the perfect cell. For that, the levels of the half of the atoms that lie furthest from the defect are aligned with the perfect cell's. The O is the hydroxyl's, or at a vacancy the one within 4 Å whose level the vacancy changes most, up or down. It's compared with the O at the same site of the perfect film. A film's spectrum would be the mean over all its O. The initial-state shifts aren't corrected for the charged defect's periodic images or background. In, Ga and Zn count as bonded to O within 2.65, 2.35 and 2.5 Å, and to H within 2.45, 2.2 and 2.25, and H to O within 1.3.", "film's_making": "The film is modelled by 8 cubic, periodic and stoichiometric cells of 168 atoms, with no surface and no hydrogen of their own. A learned potential cooled each from a melt, at 30 K/ps from 1,900 to 700 K, at no pressure. Most compositions were cooled more slowly, but those like this one then tend to crystallise. r²SCAN relaxed the cells to zero pressure, though a cube keeps a shear stress of about 1 GPa, and aged them: it put a vacancy (neutral, and +2) or a proton at each O, or a hydride beside each metal atom, relaxed, undid that and relaxed again, and kept any form that was over 0.04 eV lower with no O–O or metal–metal bond. A wider search can still find lower ones. A sputtered or ALD film isn't made so, and its structure may differ.", "known_errors": "At three sites in r²SCAN with a whole hole, a 3×3×3 mesh in place of the four k-points changed the cross-section by 1% on average, and moved the edge and peaks by at most 0.1 eV, though a faint peak can come or go. No larger cell was tried, and no second code has repeated a spectrum.", "lab_check": "Six measured peaks of crystalline β-Ga₂O₃, In₂O₃ and Mg(OH)₂ were compared with our nearest ones. On the scale that we had fixed beforehand, from the highest peaks of ZnO and MgO, r²SCAN's with a whole hole were 1.0 eV off on average, or 30% of the peaks' spacing, which misses our bar of 15%. That matched different peaks of MgO, so after seeing the spectra we set the scale here on ZnO alone. On it the miss is 0.5 eV (15%) with a whole hole in either functional, which is no fresh test. Half a hole does as well on the oxides, but gives no separate first peak in the hydroxide. The heights weren't checked, and we found no measured spectrum of a film like these or of a defect.", "series": "O K edges: oxygen vacancies in amorphous In–Zn oxide (In:Zn = 2:1)", "cell": {"name": "cell 8, site 97", "atoms_with_no_defect": "In48 Zn24 O96", "side_Å": 13.08, "film's_density_g/cm³": 6.48}, "charge": "+2", "metals_about_the_vacant_site_in_the_perfect_film": "In3", "atoms_within_4_Å_of_the_defect_or_described_below,_by_their_numbers_in_this_cell,_xyz_in_Å": "the vacant site: 0.00 0.00 0.00; In 25: -0.50 1.39 1.37; In 32: 1.38 -1.08 -1.50; O 110: -0.58 -0.43 2.55; O 159: -2.36 1.54 0.52; O 163: -0.37 -1.44 -2.46; O 100: 1.52 0.88 -2.31; O 92: 0.45 -2.85 -0.39; O 145: 2.80 -1.12 0.04; O 120: 0.31 2.99 0.17; O 98: 1.55 1.39 2.30; Zn 49: 1.59 2.57 -1.38; In 29: -1.15 -2.90 1.17; O 102: -2.67 -0.05 -2.03; O 164: -2.87 -1.79 0.61; In 36: 3.27 0.49 1.32; Zn 65: -3.43 0.03 1.17; O 74: 2.93 2.23 0.12; Zn 66: -2.93 -1.99 -1.33; Zn 70: -1.33 -0.27 -3.53; O 133: 0.50 -3.17 2.38", "about_this_form": ["This form is a minimum in r²SCAN, but not in HSE06. Relaxing it in HSE06 in our DFT code led to another structure, with a move of 0.8 Å and a formation energy about 0.1 eV lower. All values here, HSE06's included, are at r²SCAN's structure.", "The film doesn't go back once this defect is undone, so its changes include a lasting rearrangement."], "O": "atom 102", "is": "the most changed O within 4 Å", "neighbours_(and_how_many_O_each_metal_has)": "Zn at 2.03 Å (4 O), Zn at 2.08 Å (4 O), In at 2.09 Å (5 O), In at 2.17 Å (5 O)", "from_the_defect_Å": 3.36, "in_the_perfect_film": "Zn at 1.98 Å (4 O), In at 2.11 Å (5 O), Zn at 2.14 Å (4 O), In at 2.19 Å (5 O)", "moved_from_there_Å": 0.1, "initial-state_shift_in_r²SCAN_eV": -0.03, "of_which_the_change_from_the_perfect_film_eV": -0.32, "absorption_in_the_perfect_film": {"cross-section_in_Mb_at_every_0.5_eV_from_528_eV": {"r²SCAN, whole hole": "0.00 0.00 0.00 0.00 0.01 0.04 0.11 0.23 0.41 0.63 0.92 1.00 0.94 0.91 0.79 0.68 0.69 0.85 0.87 0.68 0.60 0.63 0.60 0.59 0.62 0.60 0.50 0.41 0.35 0.33 0.32 0.28 0.27 0.29 0.29 0.30 0.31 0.30 0.27 0.27 0.29", "r²SCAN, half a hole": "0.00 0.00 0.00 0.01 0.03 0.07 0.16 0.29 0.42 0.64 0.87 0.93 1.01 0.98 0.85 0.79 0.91 1.05 1.00 0.85 0.81 0.78 0.74 0.77 0.83 0.78 0.65 0.52 0.46 0.44 0.38 0.34 0.35 0.35 0.35 0.36 0.35 0.31 0.29 0.30 0.32", "LAK, whole hole": "0.00 0.00 0.00 0.00 0.01 0.05 0.12 0.24 0.41 0.64 0.91 0.94 0.90 0.91 0.79 0.68 0.70 0.84 0.81 0.63 0.56 0.60 0.58 0.57 0.60 0.57 0.48 0.39 0.34 0.33 0.31 0.28 0.27 0.29 0.29 0.30 0.31 0.29 0.26 0.26 0.29"}, "peaks_in_eV_(and_Mb)": {"r²SCAN, whole hole": "533.3 (1.01), 536.8 (0.89), 540.1 (0.62), 546.0 (0.31)", "r²SCAN, half a hole": "534.1 (1.02), 536.6 (1.06), 540.1 (0.84)", "LAK, whole hole": "533.3 (0.96), 536.7 (0.86), 540.1 (0.60), 545.9 (0.31)"}, "edge_eV": {"r²SCAN, whole hole": 531.57, "r²SCAN, half a hole": 531.35, "LAK, whole hole": 531.54}, "mean_energy_eV": {"r²SCAN, whole hole": 538.02, "r²SCAN, half a hole": 538.2, "LAK, whole hole": 538.0}}, "absorption_with_the_defect": {"cross-section_in_Mb_at_every_0.5_eV_from_528_eV": {"r²SCAN, whole hole": "0.00 0.00 0.00 0.00 0.02 0.06 0.15 0.31 0.47 0.67 0.91 0.92 0.82 0.74 0.64 0.59 0.67 0.76 0.69 0.64 0.69 0.72 0.69 0.69 0.67 0.58 0.48 0.41 0.36 0.37 0.39 0.37 0.36 0.35 0.35 0.37 0.40 0.40 0.37 0.36 0.35", "r²SCAN, half a hole": "0.00 0.00 0.00 0.02 0.04 0.10 0.22 0.35 0.46 0.66 0.87 0.96 0.95 0.81 0.69 0.71 0.82 0.82 0.78 0.79 0.82 0.84 0.87 0.89 0.83 0.74 0.63 0.51 0.48 0.50 0.47 0.45 0.42 0.40 0.42 0.45 0.47 0.45 0.42 0.40 0.38", "LAK, whole hole": "0.00 0.00 0.00 0.00 0.02 0.07 0.18 0.33 0.47 0.67 0.88 0.85 0.79 0.75 0.65 0.62 0.70 0.72 0.61 0.59 0.66 0.69 0.66 0.66 0.64 0.55 0.46 0.39 0.35 0.37 0.39 0.37 0.36 0.34 0.34 0.37 0.40 0.39 0.36 0.35 0.35"}, "peaks_in_eV_(and_Mb)": {"r²SCAN, whole hole": "533.2 (0.94), 536.5 (0.76), 538.4 (0.72), 542.9 (0.39), 546.2 (0.40)", "r²SCAN, half a hole": "533.7 (0.97), 536.2 (0.84), 539.4 (0.89), 545.9 (0.47)", "LAK, whole hole": "533.1 (0.89), 536.3 (0.73), 538.4 (0.69), 542.9 (0.39), 546.1 (0.40)"}, "edge_eV": {"r²SCAN, whole hole": 531.33, "r²SCAN, half a hole": 531.11, "LAK, whole hole": 531.25}, "mean_energy_eV": {"r²SCAN, whole hole": 538.44, "r²SCAN, half a hole": 538.58, "LAK, whole hole": 538.41}}, "change_from_the_perfect_film_eV": {"edge": {"r²SCAN, whole hole": -0.24, "r²SCAN, half a hole": -0.25, "LAK, whole hole": -0.29}, "mean energy": {"r²SCAN, whole hole": 0.42, "r²SCAN, half a hole": 0.39, "LAK, whole hole": 0.41}}, "run_times": ["r²SCAN ground state, with core levels and field gradients, in VASP, 2 runs (167 to 168 atoms): 753 to 950 s each on 16 vCPUs (AMD EPYC).", "r²SCAN single point with a core hole, and its absorption at that density, in VASP, 2 runs (167 to 168 atoms): 2,161 to 2,458 s each on 16 vCPUs (Intel Xeon).", "r²SCAN single point with half a core hole, and its absorption at that density, in VASP, 2 runs (167 to 168 atoms): 1,768 to 2,027 s each on 16 vCPUs (AMD EPYC).", "LAK single point with a core hole, and its absorption at that density, in VASP, 2 runs (167 to 168 atoms): 2,049 to 2,295 s each on 16 vCPUs (AMD EPYC).", "LAK ground state, with core levels and field gradients, in VASP, 2 runs (167 to 168 atoms): 728 to 877 s each on 16 vCPUs (AMD EPYC, Intel Xeon)."]}